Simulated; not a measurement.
{"series": "Al(N(CH3)2)(dmap)* → Al(dmap)* + N(CH3)2* (dmap is 1-dimethylamino-2-propoxide, C5H12NO), on the clean faces of conductors", "what_changes": "the face", "about": "These values are gathered from the members' own records, and the series may have further members that aren't given here. A pair of members is compared in the methods that have both. The methods disagree on it if two put it in opposite orders, each by more than any stated margin, and it's otherwise too close to tell if one is within that margin. Signs are counted likewise. A percentage is null where the mean size is within the margin. Agreement between methods doesn't show that they're right.", "quantities": [{"quantity": "the reaction's energy, in eV", "methods_and_checks": ["Plane-wave PAW DFT. rev-vdW-DF2 made the structures and vibrations, from starts that learned potentials proposed, and r²SCAN+rVV10, optB88-vdW and RPBE are single points on those structures. optB88-vdW is close kin to rev-vdW-DF2, so their agreement shows little, and RPBE has no dispersion, so it binds large fragments too weakly. A star marks what is adsorbed. Each fragment is alone in its cell on a clean face, where a film that grows is crowded and rough. Energies are electronic, with no zero-point energy unless they say so. Against 9 binding energies of H, O and small molecules on Ru, Rh and Ir, derived from measurements, the mean absolute error was 0.33 eV (29% of the mean size) in rev-vdW-DF2, 0.49 (43%) in r²SCAN+rVV10, 0.33 (29%) in optB88-vdW and 0.29 (25%) in RPBE. In rev-vdW-DF2, all of them were too strong. RPBE's error is mostly that of NH₃ and two alkanes, which it binds too weakly or not at all. In rev-vdW-DF2, 7 differences between them of over 0.2 eV (0.61 on average) were 25% off, and 100% had the right sign. So rev-vdW-DF2 missed our pass mark (0.2 eV and 25%, with differences under 50% off and 85% right in sign). Trends between faces are barely tested. No measured case had a halogen, a precursor or a large ligand, or was on Mo or a compound. In all 26 whole reactions that were checked against tabulated enthalpies (of metal halides, carbonyls and RuO₄), all four methods put the way from the gaseous precursor to the film too far uphill, by a mean 1.6 to 1.9 eV a molecule (47% to 57% of the mean size). Their spread doesn't show this error, and how it's shared among the steps is unknown."], "members": [{"member": "NiAl(100)", "rev-vdW-DF2": -0.09, "r²SCAN+rVV10": -0.09, "optB88-vdW": -0.06, "RPBE": -0.37}, {"member": "NiAl(110)", "rev-vdW-DF2": 0.93, "r²SCAN+rVV10": 0.97, "optB88-vdW": 0.97, "RPBE": 0.61}, {"member": "Ni₂Al₃(10-11)", "rev-vdW-DF2": 0.06, "r²SCAN+rVV10": 0.11, "optB88-vdW": 0.1, "RPBE": -0.22}, {"member": "η₂-CuAl(001)", "rev-vdW-DF2": 0.36, "r²SCAN+rVV10": 0.48, "optB88-vdW": 0.38, "RPBE": 0.12}, {"member": "θ-CuAl₂(001)", "rev-vdW-DF2": 0.27, "r²SCAN+rVV10": 0.13, "optB88-vdW": 0.32, "RPBE": 0.04}, {"member": "θ-CuAl₂(101)", "rev-vdW-DF2": 0.02, "r²SCAN+rVV10": -0.12, "optB88-vdW": 0.11, "RPBE": -0.09}], "agreement": {"margin": 0.05, "all methods but RPBE": {"on_each_member's_sign": {"agree": 5, "disagree": 1}, "on_each_pair's_order": {"agree": 12, "disagree": 0, "too_close_to_tell": 3}}, "all methods": {"on_each_member's_sign": {"agree": 3, "disagree": 2, "too_close_to_tell": 1}, "on_each_pair's_order": {"agree": 12, "disagree": 1, "too_close_to_tell": 2}}, "r²SCAN+rVV10 against rev-vdW-DF2": {"on_each_member's_sign": {"agree": 5, "disagree": 0, "too_close_to_tell": 1}, "on_each_pair's_order": {"agree": 12, "disagree": 0, "too_close_to_tell": 3}, "mean_difference": -0.0117, "mean_absolute_difference_as_percent_of_the_mean_size": 28.3, "mean_absolute_difference_in_changes_between_members_as_percent_of_their_mean_size": 30.2}, "optB88-vdW against rev-vdW-DF2": {"on_each_member's_sign": {"agree": 5, "disagree": 0, "too_close_to_tell": 1}, "on_each_pair's_order": {"agree": 14, "disagree": 0, "too_close_to_tell": 1}, "mean_difference": 0.045, "mean_absolute_difference_as_percent_of_the_mean_size": 15.6, "mean_absolute_difference_in_changes_between_members_as_percent_of_their_mean_size": 6.5}, "RPBE against rev-vdW-DF2": {"on_each_member's_sign": {"agree": 3, "disagree": 1, "too_close_to_tell": 2}, "on_each_pair's_order": {"agree": 14, "disagree": 0, "too_close_to_tell": 1}, "mean_difference": -0.243, "mean_absolute_difference_as_percent_of_the_mean_size": 84.4, "mean_absolute_difference_in_changes_between_members_as_percent_of_their_mean_size": 19.6}}}, {"quantity": "the barrier, as the rise from the reactants to the highest of them, the top and the products, in eV", "methods_and_checks": ["Plane-wave PAW DFT. rev-vdW-DF2 made the structures and vibrations, from starts that learned potentials proposed, and r²SCAN+rVV10, optB88-vdW and RPBE are single points on those structures. optB88-vdW is close kin to rev-vdW-DF2, so their agreement shows little, and RPBE has no dispersion, so it binds large fragments too weakly. A star marks what is adsorbed. Each fragment is alone in its cell on a clean face, where a film that grows is crowded and rough. Energies are electronic, with no zero-point energy unless they say so. Against 15 barriers of small molecules on Ru, Rh, Ir and NiAl, derived from measurements (three are those of functionals that match molecular beams, one of them RPBE), the mean absolute error was 0.41 eV (46% of the mean size) in rev-vdW-DF2, 0.50 (55%) in r²SCAN+rVV10, 0.35 (39%) in optB88-vdW and 0.16 (18%) in RPBE. On average rev-vdW-DF2 put the 7 from the gas 0.56 eV (77%) too low, the 5 splittings on the surface 0.29 eV (31%) too low and the 3 recombinations 0.28 eV (22%) too high. In rev-vdW-DF2, 29 differences between them of over 0.2 eV (0.87 on average) were 58% off, and 86% had the right sign. So rev-vdW-DF2 missed our pass mark (0.2 eV and 25%, with differences under 50% off and 85% right in sign). RPBE met it. Trends between faces are barely tested. No measured case had a halogen, a precursor or a large ligand, or was on Mo or a silicide. In all 26 whole reactions that were checked against tabulated enthalpies (of metal halides, carbonyls and RuO₄), all four methods put the way from the gaseous precursor to the film too far uphill, by a mean 1.6 to 1.9 eV a molecule (47% to 57% of the mean size). Their spread doesn't show this error, and how it's shared among the steps is unknown."], "members": [{"member": "NiAl(100)", "rev-vdW-DF2": 0.75, "r²SCAN+rVV10": 0.84, "optB88-vdW": 0.72, "RPBE": 0.59}, {"member": "NiAl(110)", "rev-vdW-DF2": 1.05, "r²SCAN+rVV10": 1.11, "optB88-vdW": 1.05, "RPBE": 1.08}, {"member": "Ni₂Al₃(10-11)", "rev-vdW-DF2": 1.06, "r²SCAN+rVV10": 1.22, "optB88-vdW": 1.08, "RPBE": 0.92}, {"member": "η₂-CuAl(001)", "rev-vdW-DF2": 1.19, "r²SCAN+rVV10": 1.37, "optB88-vdW": 1.2, "RPBE": 0.98}, {"member": "θ-CuAl₂(001)", "note": "On a rigid slab the saddle has no imaginary mode, so its lowest one is left out of the rates.", "rev-vdW-DF2": 0.74, "r²SCAN+rVV10": 0.89, "optB88-vdW": 0.72, "RPBE": 0.51}, {"member": "θ-CuAl₂(101)", "rev-vdW-DF2": 0.92, "r²SCAN+rVV10": 0.88, "optB88-vdW": 0.88, "RPBE": 0.57}], "agreement": {"margin": 0.05, "all methods but RPBE": {"on_each_member's_sign": {"agree": 6, "disagree": 0}, "on_each_pair's_order": {"agree": 11, "disagree": 0, "too_close_to_tell": 4}}, "all methods": {"on_each_member's_sign": {"agree": 6, "disagree": 0}, "on_each_pair's_order": {"agree": 10, "disagree": 2, "too_close_to_tell": 3}}, "r²SCAN+rVV10 against rev-vdW-DF2": {"on_each_member's_sign": {"agree": 6, "disagree": 0}, "on_each_pair's_order": {"agree": 11, "disagree": 0, "too_close_to_tell": 4}, "mean_difference": 0.1, "mean_absolute_difference_as_percent_of_the_mean_size": 11.9, "mean_absolute_difference_in_changes_between_members_as_percent_of_their_mean_size": 44.1}, "optB88-vdW against rev-vdW-DF2": {"on_each_member's_sign": {"agree": 6, "disagree": 0}, "on_each_pair's_order": {"agree": 13, "disagree": 0, "too_close_to_tell": 2}, "mean_difference": -0.01, "mean_absolute_difference_as_percent_of_the_mean_size": 2.1, "mean_absolute_difference_in_changes_between_members_as_percent_of_their_mean_size": 13.3}, "RPBE against rev-vdW-DF2": {"on_each_member's_sign": {"agree": 6, "disagree": 0}, "on_each_pair's_order": {"agree": 11, "disagree": 1, "too_close_to_tell": 3}, "mean_difference": -0.177, "mean_absolute_difference_as_percent_of_the_mean_size": 19.6, "mean_absolute_difference_in_changes_between_members_as_percent_of_their_mean_size": 67.1}}}]}